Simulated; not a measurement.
{"property": "hyperfine couplings of a paramagnetic defect, as ESR and ENDOR would see them", "host": "wurtzite AlN", "formula": "AlN", "defect": "C on a site of N next to Si on a site of Al", "symbol": "C_N–Si_Al", "charge": 1, "spin_S": "1/2", "method": "Every coupling is calculated by DFT, and not measured, in the plane-wave PAW program VASP 6.6.1 (a patched build), with the tensors as in Szász, Hornos, Marsman and Gali (Phys. Rev. B 88, 075202). Each is under its method's name: the screened hybrid HSE06; DD-PBE0, an unscreened hybrid with a share of 1/ε∞ = 0.236 of exact exchange (with ε∞ from r²SCAN in our DFT code); the meta-GGA r²SCAN; or the GGA PBEsol. With less exact exchange a trapped carrier tends to spread further. The cell has 160 sites, on r²SCAN's lattice from our DFT code, with the Γ point alone, a cutoff of 400 eV and the PAW files Al_GW, C, N and Si_GW. The starting structure and the spin came from an earlier search over sites, shapes and spins, in r²SCAN and HSE06 in our DFT code. HSE06 relaxed it at that spin, aiming at forces under 0.05 eV/Å. Each method was then made self-consistent at that one structure and spin, from HSE06's orbitals. To show the one k-point's error, which is probably smaller in the hybrids, PBEsol was also run on a 2×2×2 Monkhorst–Pack mesh. The contact term includes VASP's perturbative term for the core's polarisation at C and N, which VASP finds with a GGA's potential in every method. It leaves out the frozen core's polarisation at Al and Si. The calculation is scalar-relativistic, with no spin–orbit coupling, and so has no g shift and no orbital term. It has no vibrations either. Nuclear spins, moments and abundances are from EasySpin's table, after Stone (IAEA INDC(NDS)-0658 and 0650).", "lab_check": "For nuclei other than transition-metal guests' own, the method passed its check against 73 measured couplings of 45 centres: HSE06's median error in a coupling's size was 7%, with 65 within 30%. DD-PBE0's was 7%, r²SCAN's 10% and PBEsol's 19%. HSE06's median error in 16 measured quadrupole couplings' sizes was 8%, and 58 of 71 centres had the point group of their source's model. Signs weren't checked, and many of the measured values were read from abstracts or from others' tables. Another 8 measured centres have no finished calculation.", "known_error": "In tests in HSE06 on a few centres, the largest coupling of the atom with the most spin changed by up to 7% in a cell twice as large (5 centres, in SiC, AlN, Si₃N₄ and HfO₂), by up to 3% with a higher cutoff and finer grids (9 centres), and by under 1% when relaxed further (10). In the first two of those tests, weaker couplings changed by up to 11% and 6%. All of those were at the Γ point. For five more centres in smaller cells of InGaZnO₄, In₂O₃ and ZnO, three of them at a mean-value point, the higher cutoff and finer grids changed none by over 4%. In narrower gaps the spin reaches further, and the errors are larger: for Se⁺ in Si, in PBEsol, 512 sites on a mesh changed the nearest Si's coupling by about 20%, and a weaker one by over a factor of two. Each PAW file was tested on a few small radicals or free ions, against all-electron X2C in PySCF in the same functional, with the coupling's operator by our own code. Each isotope below has VASP's error in a for the worst test with s-like spin, and for the worst with pure p or d spin, whose a comes from polarisation alone, where there was such a test. Those errors are percentages of the all-electron HSE06 value, and a positive one lies on the side away from zero. With p or d spin, much of r²SCAN's and PBEsol's difference from HSE06 in a is this error in the core's treatment, so b and the atoms' spins compare the functionals more fairly. The field gradients weren't tested in that way. Quadrupole couplings of B, Zn, Ga, Ge and In may be somewhat off. Searching 61 defects again, with three times the random moves, found a lower state at 7 of their 183 stable charges (4%).", "definitions": "Couplings are for H = S·A·I, with the state's whole spin S, and include the sign of the isotope's magnetic moment. The isotropic part a is the contact term. The axial part b is half of the dipolar principal value of largest size, so an axial tensor has a + 2b along its axis and a − b across it. At g = 2, 28.0 MHz splits a line by 1 mT. Vzz is the electric field gradient's principal value of largest size, and η is |Vxx − Vyy|/|Vzz|. In the methods other than HSE06, b and Vzz are from the principal values whose axes lie nearest to HSE06's. An atom's spin is the net spin, in electrons, of all the space that is nearer to it than to any other atom, so a vacancy's is shared among its neighbours. The parts by angular momentum are those within its PAW sphere, which misses much of a diffuse orbital and can take in some of a neighbour's. Places are in Å from the defect's middle. They and the axes are in the Cartesian frame of the primitive cell below. A small v is a vacancy.", "notes": ["The quadrupole coupling of Al may be somewhat too small, through its PAW file."], "structure_in_HSE06": {"in_words": "One Si lies on a 4-fold site of Al, with 3 N at 1.78 Å and 1 C at 1.82 Å. One C lies on a 4-fold site of N, with 1 Si at 1.82 Å and 3 Al at 1.99 to 2.11 Å. Those two atoms are 1.82 Å apart.", "atoms_as_element_x_y_z_spin": ["Si 0.00 -0.87 0.26 0.00", "C 0.00 0.87 -0.26 0.61", "N 1.47 -1.69 -0.32 0.00", "N -1.47 -1.69 -0.32 0.00", "N 0.00 -0.84 2.04 0.03", "Al -1.63 1.91 0.22 0.01", "Al 1.63 1.91 0.21 0.01", "Al 0.00 1.03 -2.36 0.08"]}, "spin_on_all_atoms_by_element": {"HSE06": {"Al": 0.12, "C": 0.61, "N": 0.27, "Si": 0.01}, "DD-PBE0": {"Al": 0.12, "C": 0.61, "N": 0.27, "Si": 0.01}, "r²SCAN": {"Al": 0.11, "C": 0.59, "N": 0.3, "Si": 0.0}, "PBEsol": {"Al": 0.12, "C": 0.51, "N": 0.37, "Si": 0.01}, "PBEsol on the mesh": {"Al": 0.12, "C": 0.52, "N": 0.36, "Si": 0.01}}, "isotopes": {"¹³C": {"I": "1/2", "γ/2π_MHz/T": 10.708, "natural_abundance_percent": 1.07, "tests_on_radicals": {"with s-like spin": {"all_electron_a_in_HSE06_MHz": 288, "VASP's_error_percent": {"HSE06": 1, "r²SCAN": 9, "PBEsol": 5}}, "with pure p spin": {"all_electron_a_in_HSE06_MHz": 83.2, "VASP's_error_percent": {"HSE06": 5, "r²SCAN": 40, "PBEsol": 19}}, "VASP's_error_in_b_in_HSE06_percent": 3}}, "²⁹Si": {"I": "1/2", "γ/2π_MHz/T": -8.465, "natural_abundance_percent": 4.6832, "tests_on_radicals": {"with s-like spin": {"all_electron_a_in_HSE06_MHz": -416, "VASP's_error_percent": {"HSE06": 1, "r²SCAN": -5, "PBEsol": 2}}, "with pure p spin": {"all_electron_a_in_HSE06_MHz": -145, "VASP's_error_percent": {"HSE06": 3, "r²SCAN": -15, "PBEsol": 8}}, "VASP's_error_in_b_in_HSE06_percent": -1}}, "²⁷Al": {"I": "5/2", "γ/2π_MHz/T": 11.103, "Q_barn": 0.1466, "natural_abundance_percent": 100.0, "tests_on_radicals": {"with s-like spin": {"all_electron_a_in_HSE06_MHz": 640, "VASP's_error_percent": {"HSE06": -1, "r²SCAN": -5, "PBEsol": 0}}, "with pure p spin": {"all_electron_a_in_HSE06_MHz": -118, "VASP's_error_percent": {"HSE06": 4, "r²SCAN": 11, "PBEsol": -4}}, "VASP's_error_in_b_in_HSE06_percent": 0}}, "¹⁴N": {"I": "1", "γ/2π_MHz/T": 3.078, "Q_barn": 0.02044, "natural_abundance_percent": 99.632, "tests_on_radicals": {"with s-like spin": {"all_electron_a_in_HSE06_MHz": 127, "VASP's_error_percent": {"HSE06": 2, "r²SCAN": 13, "PBEsol": 5}}, "with pure p spin": {"all_electron_a_in_HSE06_MHz": 26.2, "VASP's_error_percent": {"HSE06": 6, "r²SCAN": 67, "PBEsol": 22}}, "VASP's_error_in_b_in_HSE06_percent": 3}}}, "about_the_shells": "No symmetry was imposed on the runs. The approximate point group has those of the crystal's operations that keep the nearby atoms within 0.07 Å (0.2 Å in a flexible network, if its bonds match), and the main spins and their couplings within 15%, in HSE06 or on a mesh if one was run. Spins and tensors are averaged over it, since the supercell and its k-point often have less symmetry than the defect. Where they split like nuclei by more than that, the group found is too low. A shell is the nuclei of one element that lie about as far from the defect's middle and whose principal values match within about 5% of the largest, by symmetry or by chance. Its values are their mean, and its place, neighbours and axis are those of one of them. Only the defect's own atoms, those with the most spin and the most strongly coupled are given, and none that lies nearly as close to the defect's image in the next cell. The values are for one frozen structure, whose spin can be gathered on fewer atoms than ESR finds. A real centre that hops or tunnels between like distortions shows their average, and one on another of the host's sites may differ.", "approximate_point_group": "Cs", "shells": [{"nucleus": "¹³C", "count": 1, "role": "the defect's own and the one with the most spin in HSE06", "place_Å": "0.00 0.87 -0.26", "neighbours": "1 Si at 1.82 Å and 3 Al at 1.99 to 2.11 Å", "spin_on_each_atom": {"HSE06": 0.609, "DD-PBE0": 0.608, "r²SCAN": 0.589, "PBEsol": 0.509, "PBEsol on the mesh": 0.516}, "spin_in_its_sphere_in_HSE06": {"s": 0.014, "p": 0.308}, "isotropic_a_MHz": {"HSE06": 26.2, "DD-PBE0": 24.9, "r²SCAN": 69.2, "PBEsol": 27.2, "PBEsol on the mesh": 28.1}, "core's_part_of_a_in_HSE06_MHz": -61.3, "axial_b_MHz": {"HSE06": 54.9, "DD-PBE0": 54.9, "r²SCAN": 54.6, "PBEsol": 45.6, "PBEsol on the mesh": 46.2}, "principal_values_in_HSE06_MHz": [136, -29.1, -28.4], "axis_of_b_in_HSE06": "0.00 0.28 0.96"}, {"nucleus": "²⁹Si", "count": 1, "role": "the defect's own", "place_Å": "0.00 -0.87 0.26", "from_the_nearest_atom_with_the_most_spin_Å": 1.82, "neighbours": "3 N at 1.78 Å and 1 C at 1.82 Å", "spin_on_each_atom": {"HSE06": 0.005, "DD-PBE0": 0.005, "r²SCAN": 0.002, "PBEsol": 0.006, "PBEsol on the mesh": 0.006}, "spin_in_its_sphere_in_HSE06": {"s": -0.003, "p": -0.006, "d": 0.006}, "isotropic_a_MHz": {"HSE06": 28.6, "DD-PBE0": 28.3, "r²SCAN": 28.0, "PBEsol": 22.4, "PBEsol on the mesh": 22.5}, "axial_b_MHz": {"HSE06": -0.32, "DD-PBE0": -0.31, "r²SCAN": -0.37, "PBEsol": -0.36, "PBEsol on the mesh": -0.32}, "principal_values_in_HSE06_MHz": [29.2, 28.6, 27.9]}, {"nucleus": "²⁷Al", "count": 1, "place_Å": "0.00 1.03 -2.36", "from_the_nearest_atom_with_the_most_spin_Å": 2.11, "neighbours": "3 N at 1.86 to 1.87 Å and 1 C at 2.11 Å", "spin_on_each_atom": {"HSE06": 0.076, "DD-PBE0": 0.076, "r²SCAN": 0.071, "PBEsol": 0.064, "PBEsol on the mesh": 0.065}, "spin_in_its_sphere_in_HSE06": {"s": 0.003, "p": 0.033, "d": 0.015}, "isotropic_a_MHz": {"HSE06": 17.6, "DD-PBE0": 17.8, "r²SCAN": 18.8, "PBEsol": 16.8, "PBEsol on the mesh": 17.3}, "axial_b_MHz": {"HSE06": 15.7, "DD-PBE0": 15.7, "r²SCAN": 14.7, "PBEsol": 12.8, "PBEsol on the mesh": 13.0}, "principal_values_in_HSE06_MHz": [49.1, 2.15, 1.64], "axis_of_b_in_HSE06": "0.00 -0.04 1.00", "quadrupole_coupling_eQVzz/h_MHz": {"HSE06": 14.0, "DD-PBE0": 14.0, "r²SCAN": 13.0, "PBEsol": 11.9, "PBEsol on the mesh": 12.0}, "η_in_HSE06": 0.18}, {"nucleus": "²⁷Al", "count": 2, "place_Å": "1.63 1.91 0.21", "from_the_nearest_atom_with_the_most_spin_Å": 1.99, "neighbours": "3 N at 1.87 to 1.91 Å and 1 C at 1.99 Å", "spin_on_each_atom": {"HSE06": 0.012, "DD-PBE0": 0.012, "r²SCAN": 0.01, "PBEsol": 0.012, "PBEsol on the mesh": 0.012}, "spin_in_its_sphere_in_HSE06": {"s": -0.002, "p": 0.003, "d": 0.005}, "isotropic_a_MHz": {"HSE06": -16.9, "DD-PBE0": -16.8, "r²SCAN": -18.3, "PBEsol": -13.8, "PBEsol on the mesh": -14.5}, "axial_b_MHz": {"HSE06": 3.53, "DD-PBE0": 3.53, "r²SCAN": 3.14, "PBEsol": 2.86, "PBEsol on the mesh": 2.94}, "principal_values_in_HSE06_MHz": [-21.0, -19.9, -9.86], "axis_of_b_in_HSE06": "0.88 0.46 0.08", "quadrupole_coupling_eQVzz/h_MHz": {"HSE06": 3.81, "DD-PBE0": 3.81, "r²SCAN": 3.82, "PBEsol": 4.01, "PBEsol on the mesh": 3.96}, "η_in_HSE06": 0.37}, {"nucleus": "¹⁴N", "count": 1, "place_Å": "0.00 -0.79 -2.84", "from_the_nearest_atom_with_the_most_spin_Å": 3.07, "neighbours": "4 Al at 1.87 to 1.93 Å", "spin_on_each_atom": {"HSE06": 0.066, "DD-PBE0": 0.066, "r²SCAN": 0.069, "PBEsol": 0.075, "PBEsol on the mesh": 0.074}, "spin_in_its_sphere_in_HSE06": {"s": 0.003, "p": 0.047}, "isotropic_a_MHz": {"HSE06": 6.74, "DD-PBE0": 6.61, "r²SCAN": 8.2, "PBEsol": 4.71, "PBEsol on the mesh": 4.77}, "core's_part_of_a_in_HSE06_MHz": -3.47, "axial_b_MHz": {"HSE06": 3.62, "DD-PBE0": 3.62, "r²SCAN": 3.81, "PBEsol": 3.92, "PBEsol on the mesh": 3.84}, "principal_values_in_HSE06_MHz": [14.0, 3.14, 3.11], "axis_of_b_in_HSE06": "0.00 0.56 0.83", "quadrupole_coupling_eQVzz/h_MHz": {"HSE06": 0.52, "DD-PBE0": 0.52, "r²SCAN": 0.53, "PBEsol": 0.57, "PBEsol on the mesh": 0.53}, "η_in_HSE06": 0.4}, {"nucleus": "¹⁴N", "count": 2, "place_Å": "1.56 1.88 2.12", "from_the_nearest_atom_with_the_most_spin_Å": 3.02, "neighbours": "4 Al at 1.88 to 1.91 Å", "spin_on_each_atom": {"HSE06": 0.05, "DD-PBE0": 0.05, "r²SCAN": 0.054, "PBEsol": 0.06, "PBEsol on the mesh": 0.06}, "spin_in_its_sphere_in_HSE06": {"s": 0.002, "p": 0.035}, "isotropic_a_MHz": {"HSE06": 4.8, "DD-PBE0": 4.7, "r²SCAN": 5.9, "PBEsol": 3.31, "PBEsol on the mesh": 3.19}, "core's_part_of_a_in_HSE06_MHz": -2.63, "axial_b_MHz": {"HSE06": 2.77, "DD-PBE0": 2.77, "r²SCAN": 3.01, "PBEsol": 3.13, "PBEsol on the mesh": 3.14}, "principal_values_in_HSE06_MHz": [10.3, 2.05, 2.01], "axis_of_b_in_HSE06": "0.49 0.27 0.83", "quadrupole_coupling_eQVzz/h_MHz": {"HSE06": 0.28, "DD-PBE0": 0.28, "r²SCAN": 0.3, "PBEsol": 0.35, "PBEsol on the mesh": 0.33}, "η_in_HSE06": 0.27}, {"nucleus": "²⁷Al", "count": 1, "place_Å": "0.00 1.00 2.68", "from_the_nearest_atom_with_the_most_spin_Å": 2.95, "neighbours": "4 N at 1.88 to 1.94 Å", "spin_on_each_atom": {"HSE06": 0.0, "DD-PBE0": 0.0, "r²SCAN": -0.001, "PBEsol": 0.001, "PBEsol on the mesh": 0.001}, "spin_in_its_sphere_in_HSE06": {"s": 0.001, "p": -0.002}, "isotropic_a_MHz": {"HSE06": 6.99, "DD-PBE0": 7.17, "r²SCAN": 7.5, "PBEsol": 9.73, "PBEsol on the mesh": 10.5}, "axial_b_MHz": {"HSE06": 0.36, "DD-PBE0": 0.36, "r²SCAN": 0.34, "PBEsol": 0.45, "PBEsol on the mesh": 0.46}, "principal_values_in_HSE06_MHz": [7.72, 6.64, 6.61], "axis_of_b_in_HSE06": "0.00 -0.02 1.00", "quadrupole_coupling_eQVzz/h_MHz": {"HSE06": 3.56, "DD-PBE0": 3.56, "r²SCAN": 3.4, "PBEsol": 3.36, "PBEsol on the mesh": 3.31}, "η_in_HSE06": 0.96}, {"nucleus": "²⁷Al", "count": 1, "place_Å": "0.00 -0.80 -4.77", "from_the_nearest_atom_with_the_most_spin_Å": 4.81, "neighbours": "4 N at 1.88 to 1.93 Å", "spin_on_each_atom": {"HSE06": 0.005, "DD-PBE0": 0.005, "r²SCAN": 0.006, "PBEsol": 0.007, "PBEsol on the mesh": 0.007}, "spin_in_its_sphere_in_HSE06": {"p": 0.003, "d": 0.001}, "isotropic_a_MHz": {"HSE06": 3.32, "DD-PBE0": 3.49, "r²SCAN": 4.0, "PBEsol": 2.65, "PBEsol on the mesh": 3.9}, "axial_b_MHz": {"HSE06": 1.55, "DD-PBE0": 1.56, "r²SCAN": 1.65, "PBEsol": 1.83, "PBEsol on the mesh": 1.76}, "principal_values_in_HSE06_MHz": [6.42, 1.85, 1.7], "axis_of_b_in_HSE06": "0.00 -0.06 1.00", "quadrupole_coupling_eQVzz/h_MHz": {"HSE06": 4.47, "DD-PBE0": 4.47, "r²SCAN": 4.36, "PBEsol": 4.36, "PBEsol on the mesh": 4.3}, "η_in_HSE06": 0.13}], "agreement_between_methods": {"about": "Each is against HSE06. The overlap is 1 − Σ|s − s′|/Σ(|s| + |s′|) over all atoms, and is 1 where their spins are the same. The counts and the mean are over the shells above that have a principal value of 5 MHz or more in HSE06, and the mean is of the changes' sizes, in the principal value whose axis lies nearest to that of HSE06's largest. DD-PBE0 has nearly HSE06's share of exact exchange in this host, so their agreement is little test.", "DD-PBE0": {"overlap_of_the_atoms'_spins": 1.0, "shells_with_the_same_sign_of_a": "8 of 8", "same_strongest_shell": true, "mean_change_in_the_largest_principal_value_percent": 1}, "r²SCAN": {"overlap_of_the_atoms'_spins": 0.97, "shells_with_the_same_sign_of_a": "8 of 8", "same_strongest_shell": true, "mean_change_in_the_largest_principal_value_percent": 11}, "PBEsol": {"overlap_of_the_atoms'_spins": 0.89, "shells_with_the_same_sign_of_a": "8 of 8", "same_strongest_shell": true, "mean_change_in_the_largest_principal_value_percent": 16}}, "host_crystal": {"space_group": "P6_3mc", "primitive_cell_Å": ["3.1071 0.0000 0.0000", "-1.5536 2.6908 0.0000", "0.0000 0.0000 4.9789"], "supercell_matrix": [[-4, 0, 0], [1, -2, 2], [2, 5, 0]], "nearest_image_Å": 12.4}, "run_times": ["a rough start in PBEsol or PBEsol+U, an HSE06 relaxation, and the couplings in HSE06 and then in the three other methods, and in PBEsol on a mesh, in VASP (160 atoms): 2,878 s on 16 vCPUs (AMD EPYC)."]}